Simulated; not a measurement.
{"material": "amorphous Sb₆₀Se₂₀Te₂₀", "family": "selector and phase-change alloys", "design": {"base": "Sb", "second": "Se", "second_percent": 20, "third": "Te", "third_percent": 20, "fourth": null, "fourth_percent": 0}, "nominal_atomic_percent": {"Sb": 60.0, "Se": 20.0, "Te": 20.0}, "method": "One cell of this glass, which learned potentials quenched from the melt and DFT then relaxed. One cell's values scatter about the glass's. The melts were cooled under a load, which was chosen to bring six trial glasses near their measured densities. So fast a quench leaves more disorder than a real glass has, and the composition may really crystallise or unmix. VASP then calculated the cells in r²SCAN+rVV10 at one k-point, without spin. A cell counts as relaxed if no force is over 0.15 eV/Å. A learned potential proposes how the ions follow a strain or a field, and directions in which it slides are pinned. That can leave one cell's modulus a fifth too high. The moduli are Voigt's averages, an upper bound. Neighbours are counted within 0.4 Å of the sum of their covalent radii but not across four-membered rings, and their means are over the atoms. The mean bond length averages each kind of bond's median. The formation energy is from the elements' crystals and molecules, whose runs had their own cutoff and k-meshes, with no correction. The electrons' responses are plain r²SCAN's. The spectrum is of independent electrons on a finer mesh, with the empty bands raised by HSE06's shift. Tauc's line is fitted where α is 100,000 to 400,000 per cm. The index is at 1550 nm, from that spectrum alone. The index leaves out the defects' absorption, below the Tauc gap or under 0.25 eV in r²SCAN. A nearly gapless cell's index can be a fifth from the others'.", "check_against_measurements": {"summary": "Against measurements on chalcogenide films and glasses, this method's mean error, and its root-mean-square error in a change, were: density 3% low and 4% (32 cases, and 1 with no value); Young's modulus 14% low and 20% (32 cases); index 7% high and 11% (18 cases); dielectric constant κ 4% high and 24% (8 cases, and 2 with no value); Tauc gap 22% low and 29% (27 cases). Over amorphous materials of all sorts, they were 1% high and 2% for 50 bond lengths, and 1% high and 13% for 53 coordination numbers. Between like materials the Tauc gap did no better than predicting no change. There were too few cases to judge dielectric constant κ. No formation energy or thermal conductivity was compared.", "properties": {"density": {"bar": "met", "least_change_taken_as_resolved": "10%"}, "Young's modulus": {"bar": "missed, with an error in a change of 20%, against a bar of 13% and 44% for predicting no change", "least_change_taken_as_resolved": "22%"}, "refractive index": {"bar": "missed, with an error in a change of 11%, against a bar of 3.5% and 22% for predicting no change", "least_change_taken_as_resolved": "13%"}, "mean bond length": {"bar": "missed, with an error in a change of 2.7% among films, against a bar of 2% and 22% for predicting no change", "least_change_taken_as_resolved": "4%"}, "mean coordination number": {"bar": "missed, with an error in a change of 13% (15% among films), against a bar of 10% and 69% for predicting no change", "least_change_taken_as_resolved": "17%"}}, "failed": {"Tauc gap, between like materials": "an error in a change of 29%, against a bar of 9% and 24% for predicting no change"}}, "atoms_in_the_cell": {"Sb": 60, "Se": 20, "Te": 20}, "density_g_per_cm3": 5.831, "youngs_modulus_gpa": 26.496, "mean_coordination": 2.74, "mean_bond_length_angstrom": 2.826, "formation_energy_ev_per_atom": -0.002, "bulk_modulus_gpa": 19.341, "shear_modulus_gpa": 10.418, "failures": [], "structure_from_the_learned_potential": {"cubic_cell_side_angstrom": 14.594, "positions_angstrom": {"Sb": [[8.497, 0.615, 8.999], [10.183, 13.89, 4.184], [4.77, 14.042, 7.742], [0.122, 2.094, 7.954], [12.392, 14.241, 9.677], [10.972, 3.596, 1.602], [6.603, 6.887, 2.714], [11.262, 11.7, 14.038], [1.492, 7.241, 0.2], [0.814, 2.985, 13.471], [6.425, 7.692, 9.863], [12.59, 12.733, 7.226], [6.895, 2.999, 7.582], [7.267, 12.792, 13.633], [4.845, 9.554, 11.348], [9.873, 13.976, 12.943], [9.197, 2.594, 11.285], [14.225, 13.664, 3.869], [3.446, 8.509, 7.104], [4.973, 4.842, 12.708], [12.351, 6.079, 9.199], [3.527, 14.445, 14.17], [2.087, 2.508, 5.813], [0.577, 11.707, 8.013], [9.233, 8.043, 6.298], [6.899, 11.732, 10.889], [9.667, 10.202, 8.163], [14.147, 12.244, 10.872], [6.412, 3.767, 2.077], [10.981, 2.114, 8.25], [0.134, 0.946, 1.643], [0.324, 5.074, 11.503], [7.38, 4.511, 10.096], [3.887, 11.097, 2.162], [13.142, 1.313, 12.68], [11.76, 10.52, 11.384], [9.009, 6.134, 12.529], [0.267, 3.193, 3.509], [1.179, 5.623, 6.206], [11.979, 1.053, 0.723], [9.066, 10.165, 2.488], [10.72, 7.554, 14.398], [7.213, 12.073, 5.479], [2.892, 2.18, 11.625], [1.902, 3.786, 9.485], [0.968, 8.773, 10.407], [6.514, 8.557, 7.151], [1.899, 14.223, 8.243], [2.614, 6.806, 12.064], [11.827, 3.581, 10.64], [9.511, 5.994, 8.441], [14.479, 9.612, 14.244], [0.96, 6.046, 3.293], [0.969, 9.319, 4.154], [5.955, 5.626, 6.632], [5.916, 0.376, 3.707], [12.673, 6.502, 3.054], [9.886, 12.942, 10.239], [12.751, 9.938, 4.684], [7.661, 1.145, 1.511]], "Se": [[0.797, 8.051, 7.032], [12.341, 7.491, 5.504], [12.65, 9.111, 2.151], [9.658, 11.133, 5.474], [3.222, 10.181, 9.358], [8.358, 12.812, 2.445], [1.5, 10.481, 12.295], [5.19, 2.834, 4.206], [12.014, 12.732, 2.69], [9.706, 3.978, 6.784], [2.242, 14.568, 5.391], [4.422, 2.027, 8.111], [6.543, 11.169, 7.831], [7.81, 5.636, 4.712], [12.372, 3.715, 3.993], [7.871, 14.482, 6.448], [6.682, 9.53, 3.391], [13.358, 4.612, 7.242], [5.655, 13.963, 10.206], [9.424, 1.8, 3.464]], "Te": [[8.645, 9.985, 14.243], [9.14, 8.742, 10.714], [1.07, 11.25, 1.951], [12.675, 5.322, 14.574], [8.735, 3.602, 13.957], [12.423, 9.693, 8.24], [3.894, 8.353, 1.102], [3.917, 6.32, 4.785], [4.002, 3.869, 0.595], [4.218, 11.73, 14.004], [6.028, 0.845, 13.402], [9.47, 6.854, 2.265], [3.475, 14.356, 2.421], [3.993, 6.099, 9.088], [12.734, 0.675, 5.683], [13.961, 13.334, 13.744], [2.919, 10.935, 5.44], [13.032, 8.063, 12.043], [2.037, 14.111, 11.126], [6.55, 7.096, 13.582]]}}, "structure_relaxed_by_dft": {"cubic_cell_side_angstrom": 14.823, "positions_angstrom": {"Sb": [[8.409, 0.542, 9.131], [10.483, 13.898, 4.309], [4.7, 14.251, 8.156], [0.085, 2.104, 7.785], [12.359, 14.356, 9.944], [11.574, 3.674, 1.79], [6.694, 7.109, 2.659], [11.155, 11.829, 14.429], [1.632, 7.371, 0.292], [0.961, 3.071, 13.74], [6.486, 7.869, 10.046], [12.696, 12.828, 7.525], [6.926, 2.934, 7.69], [7.17, 12.933, 13.938], [4.805, 9.731, 11.556], [9.793, 14.07, 13.162], [9.505, 2.512, 11.342], [0.089, 13.887, 4.246], [3.351, 8.196, 7.19], [4.874, 4.926, 13.012], [12.327, 5.893, 9.303], [3.788, 0.555, 14.422], [2.209, 2.719, 5.807], [0.637, 12.027, 7.633], [9.21, 8.239, 6.459], [6.755, 11.949, 11.203], [9.723, 10.343, 8.396], [13.915, 12.383, 11.305], [6.834, 3.82, 2.064], [10.819, 1.925, 7.996], [0.371, 0.886, 1.961], [0.358, 5.245, 11.892], [7.686, 4.454, 10.144], [3.882, 11.548, 1.787], [13.438, 1.406, 13.192], [11.644, 10.651, 11.845], [9.176, 6.079, 12.756], [0.741, 3.435, 3.253], [0.768, 5.714, 6.227], [12.448, 1.044, 1.063], [9.217, 10.16, 2.58], [10.928, 7.521, 14.627], [7.28, 12.188, 5.662], [2.868, 2.244, 11.668], [1.779, 4.001, 9.669], [0.921, 10.086, 10.056], [6.461, 8.764, 7.303], [1.802, 14.534, 8.328], [2.694, 6.864, 12.471], [12.094, 3.176, 10.312], [9.551, 5.868, 8.376], [14.707, 9.524, 14.182], [0.956, 6.849, 3.429], [0.887, 9.716, 4.18], [5.987, 5.64, 6.845], [6.332, 0.309, 3.526], [12.831, 6.907, 3.143], [9.808, 13.111, 10.41], [12.759, 10.329, 4.781], [8.202, 1.26, 1.478]], "Se": [[0.728, 7.905, 7.591], [12.415, 7.818, 5.538], [12.732, 9.467, 2.301], [9.686, 10.99, 5.529], [3.46, 10.493, 9.431], [8.897, 12.857, 2.473], [1.689, 10.455, 12.572], [5.908, 2.773, 4.257], [12.613, 12.902, 3.044], [9.726, 3.918, 6.631], [2.544, 0.181, 5.407], [4.552, 2.017, 8.518], [6.692, 11.354, 8.027], [7.68, 5.899, 4.791], [13.085, 3.871, 3.96], [8.026, 14.534, 6.485], [6.738, 9.686, 3.245], [13.248, 4.662, 7.205], [5.286, 14.041, 10.697], [9.869, 1.596, 3.665]], "Te": [[8.771, 10.106, 14.515], [9.133, 8.649, 10.73], [1.057, 11.407, 1.915], [12.97, 5.363, 14.749], [9.302, 3.54, 14.038], [12.494, 9.953, 8.435], [4.032, 8.759, 0.885], [3.786, 6.158, 5.074], [4.235, 3.868, 0.776], [3.762, 12.578, 13.971], [6.469, 0.919, 13.648], [9.566, 6.793, 2.287], [3.749, 0.109, 2.368], [4.038, 5.706, 9.403], [13.215, 0.678, 5.89], [14.054, 13.517, 13.907], [3.312, 10.458, 5.33], [13.132, 8.23, 12.13], [1.402, 14.676, 11.157], [6.685, 7.064, 13.759]]}}, "run_times": ["melt and quench on a learned NEP in LAMMPS, and an anneal on PET-MAD-S 1.6, 6 runs (100 atoms): 727 to 1,732 s each on 4 vCPUs (AMD EPYC, Intel Xeon).", "r²SCAN+rVV10 relaxation in VASP, 6 runs (100 atoms): 741 to 1,430 s each on 16 vCPUs (AMD EPYC, Intel Xeon).", "r²SCAN response to a field in VASP (100 atoms): 2,835 s on 16 vCPUs (Intel Xeon).", "r²SCAN+rVV10 force constants in VASP (100 atoms): 581 s on 16 vCPUs (AMD EPYC).", "r²SCAN+rVV10 elastic constants in VASP, 6 runs (100 atoms): 1,071 to 1,550 s each on 16 vCPUs (AMD EPYC, Intel Xeon).", "HSE06 levels in VASP, 4 runs (100 atoms): 186 to 227 s each on 16 vCPUs (AMD EPYC).", "r²SCAN optical spectrum in VASP, 4 runs (100 atoms): 560 to 883 s each on 16 vCPUs (AMD EPYC, Intel Xeon).", "r²SCAN response to a field in VASP, with no result, 3 runs: 5,016 to 10,720 s each on 16 vCPUs (AMD EPYC, Intel Xeon)."]}